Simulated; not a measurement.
{"material": "a (001) superlattice of perovskite SrZrO₃ and BaZrO₃, with 1 and 1 planes of cations in turn, stress-free", "wanted": "its permittivity, soft modes and gap, as a capacitor's dielectric", "series": ["a (hkl) superlattice of perovskite SrZrO₃ and BaZrO₃, with 1 and 1 planes of cations in turn, stress-free: the layers' plane changes"], "method": "Plane-wave PAW DFT in VASP 6.6.1 (a patched build, r10), at 0 K and without spin, in a neutral periodic cell, Sr₄Ba₄Zr₈O₂₄. It has a cutoff of 600 eV, mostly the GW potentials, a correction for Pulay stress, and 8 k-points, moved a quarter of a step off Γ. The learned potential PET-MAD searched for distortions from 34 shaken starts, and PBEsol relaxed its lowest 3 minima and went on from the lowest. Each functional relaxed the atoms and the lattice itself, and went on downhill wherever a vibration at Γ was unstable, alone or with a strain, whose stiffness was taken from the learned potential. So only distortions with this cell's period were tried. Force constants are by central differences: along all 117 directions in PBEsol, and along the soft and polar ones (22 in r²SCAN+rVV10 and 20 in the LDA) in the others, with PBEsol's between the rest. Optical permittivities and Born charges are by perturbation theory, which VASP doesn't have for meta-GGAs. So each permittivity that is labelled r²SCAN+rVV10 has that functional's structure and forces, but PBEsol's optical part and Born charges on that structure. For fields of 1 MV/cm, the atoms are relaxed at fixed strain under the field's forces on their zero-field Born charges, with the symmetry that the field leaves. Gaps are on a finer mesh through Γ. A hybrid's is for the r²SCAN+rVV10 structure, as PBEsol's gap there plus the hybrid's change from it on a coarse mesh. The dielectric-dependent hybrid is PBE0 with its share of exact exchange set to 1 over PBEsol's mean optical permittivity there.", "definitions": "Permittivities are relative and at fixed strain, for one domain with classical ions at 0 K, and have no part from moving walls, hopping defects or carriers. a, b and c are the conventional axes of the ideal perovskite structure, as this cell deforms them. Where it shears them, values along a, b and c are along the three perpendicular directions that lie nearest to them. A mean is a third of the trace. A numerical range is for every force constant being 0.1 eV/Å² stiffer or softer, and a permittivity is given as over a value where a direction that carries a dipole is too flat to resolve. The permittivity between two fields is the change in electric displacement over the change in field, each applied to the relaxed cell. An axis's soft mode is the lowest transverse vibration that gives at least a tenth of the ions' permittivity along it, or else the one that gives most. Where several give about a tenth, a slight change in the forces can change which that is. A negative frequency is an imaginary one. A polar distortion is one that allows a polarisation which the ions on their ideal sites wouldn't, and may be only a dopant's off-centring. Shifts are from the nearest ideal sites, less the anions' mean shift. Their polarisation has no part from the electrons, and includes that of the atoms that move around a dopant or vacancy, which isn't ferroelectricity. Space groups hold within 0.012 Å, and coordinations are Hoppe's effective ones. A cell's framework is the bonds of the cations on Zr's sites, up to 1.3 times each one's mean length. The cell counts as its phase while it keeps most of the ideal framework's bonds, gains few others, and keeps roughly its shape, so it may be tilted, distorted, or rebuilt around a dopant.", "known_errors": ["Against measurements, where the first method is judged by marks that were set beforehand. In these checks alone, a cell with any polar distortion counts as having a 1/ε of 0, since none of the measured crystals is ferroelectric.", "1/ε of zirconates, hafnates, scandates and like perovskites at room temperature, in r²SCAN+rVV10, PBEsol and the LDA: 22 values are off by a mean 10%, 13% and 11%, or with signs −2.5%, −8% and −2.3% (mark 20%). That passes.", "1/ε between undoped oxides or their axes, in r²SCAN+rVV10, PBEsol and the LDA: 20 changes are off by 23%, 24% and 26% of their mean size (mark 50%); the sign is right in 20, 20 and 20 of 20 (mark 80%). That passes. Scored again afterwards, with each polar cell's own permittivity: 20 changes are off by 24%, 26% and 26% of their mean size; the sign is right in 20, 19 and 20 of 20.", "The permittivity in a field has no check against measurements for such oxides.", "Undoped oxides' soft modes at room temperature, in r²SCAN+rVV10, PBEsol and the LDA: 11 values are off by a mean 17%, 27% and 15%, or with signs −14%, −27% and −9% (mark 15%). That misses.", "Undoped oxides' lattice constants at room temperature, in r²SCAN+rVV10, PBEsol and the LDA: 12 values are off by a mean 0.2%, 0.3% and 1.2%, or with signs −0.2%, −0.3% and −1.2% (mark 0.5%). That passes.", "Undoped oxides' optical permittivity, which for the first method is PBEsol's on its structure, in r²SCAN+rVV10, PBEsol and the LDA: 7 values are off by a mean 15%, 16% and 15%, or with signs 15%, 16% and 15% (mark 10%). That misses.", "Undoped oxides' gaps, mostly optical ones, in HSE06, the dielectric-dependent hybrid, r²SCAN+rVV10, PBEsol and the LDA: 18 values are off by a mean 8%, 6%, 29%, 42% and 40%, or with signs −2.6%, 3.0%, −29%, −42% and −40% (mark 10%); 11 changes are off by 38%, 20%, 38%, 48% and 43% of their mean size (mark 50%); the sign is right in 10, 11, 10, 9 and 10 of 11 (mark 80%). That passes.", "No superlattice has a check against measurements.", "A ferroelectric cell's permittivity is that of one frozen domain. So a dopant or strain that makes it more polar can lower it here, and yet raise it at room temperature, by bringing the Curie point nearer. No such permittivity has a check against measurements.", "A finer k-mesh moved a soft mode's force constant by up to 0.1 eV/Å² in rutile, anatase and SrTiO₃, which is about 3% of a permittivity of 100, and 30% of one of 1,000. Equivalent axes can differ by as much. Four cases were repeated whole on finer meshes, which moved their gaps by under 1%.", "In the first 63 repeats in Quantum ESPRESSO, with other potentials, PBEsol's 1/ε differed by a median 3%. Soft crystals differed more: KTaO₃'s permittivity was about 330 here and 2,500 there, and BaO's 109 and 75.", "The learned potential slightly favours polar forms. Of the first 135 cells that were searched again from another seed, two ended lower, by 1 and 4 meV per formula unit. "], "doubts": ["Some of these results are doubtful; see the notes after them."], "static_permittivity_normal_to_the_layers": {"r²SCAN+rVV10": 41.8, "LDA": 40.0}, "static_permittivity_along_a_b_c": {"r²SCAN+rVV10": [39.4, 39.2, 41.7], "LDA": [38.2, 37.8, 40.0]}, "mean_static_permittivity": {"r²SCAN+rVV10": 40.1, "LDA": 38.7}, "principal_static_permittivities": {"r²SCAN+rVV10": [33.7, 39.2, 47.4], "LDA": [32.5, 37.8, 45.7]}, "optical_permittivity_along_a_b_c": {"LDA": [4.82, 4.79, 4.81]}, "normal to the layers": {"static_permittivity's_numerical_range": {"r²SCAN+rVV10": [40.4, 43.2], "LDA": [38.8, 41.3]}, "permittivity_between_fields_of_±1_MV_per_cm": {"r²SCAN+rVV10": 41.8, "LDA": 39.6}, "polarisation_gained_in_each_field_uC_per_cm2": {"r²SCAN+rVV10": [3.61, 3.61], "LDA": [3.42, 3.42]}, "energy_stored_in_each_field_J_per_cm3": {"r²SCAN+rVV10": [1.8, 1.8], "LDA": [1.71, 1.71]}}, "soft_mode_along_a_b_c_per_cm": {"r²SCAN+rVV10": [103, 128, 103], "LDA": [112, 133, 112]}, "its_share_of_the_ions'_permittivity": {"r²SCAN+rVV10": [0.2, 0.39], "LDA": [0.16, 0.26, 0.16]}, "gap_eV": {"r²SCAN+rVV10": 3.96, "LDA": 3.48, "HSE06": 4.99, "dielectric-dependent hybrid": 5.36}, "dielectric-dependent_hybrid's_share_of_exact_exchange": 0.208, "space_group": {"r²SCAN+rVV10": "P2_1/m", "PBEsol": "P2_1/m", "LDA": "P2_1/m"}, "a_b_c_A": {"r²SCAN+rVV10": [4.17, 4.133, 4.146], "LDA": [4.115, 4.088, 4.106]}, "angles_deg": {"r²SCAN+rVV10": [90.0, 89.8, 90.0], "LDA": [90.0, 89.8, 90.0]}, "volume_per_formula_unit_A3": {"r²SCAN+rVV10": 71.46, "LDA": 69.08}, "mean_polar_shift_of_Zr_along_a_b_c_A": {"r²SCAN+rVV10": [0.0, 0.0, 0.0], "LDA": [0.0, 0.0, 0.0]}, "mean_angle_at_the_anions_that_join_octahedra_deg": {"r²SCAN+rVV10": 163.7, "LDA": 161.1}, "what_explains_them_in_r²SCAN+rVV10": {"by_element": {"Sr": {"mean_bond_A": 2.773, "shortest_bond_A": 2.595, "coordination": 9.2, "largest_shift_A": 0.07}, "Ba": {"mean_bond_A": 2.888, "shortest_bond_A": 2.649, "coordination": 10.3, "largest_shift_A": 0.03}, "Zr": {"mean_bond_A": 2.097, "shortest_bond_A": 2.07, "coordination": 6.0, "largest_shift_A": 0.04}, "O": {"largest_shift_A": 0.42}}, "framework's_bonds": {"ideal": 48, "lost": 0, "new": 0}, "valence_edge": {"over_the_mean_potential_at_the_oxygen_cores_eV": 121.63, "elements'_shares": {"O": 0.96}}, "conduction_edge": {"over_the_mean_potential_at_the_oxygen_cores_eV": 125.59, "elements'_shares": {"Zr": 0.86, "O": 0.06, "Sr": 0.05}}}, "changes": {"from": "perovskite SrZrO₃, stress-free", "1000 over the mean static permittivity": {"r²SCAN+rVV10": -4.2, "LDA": -4.6, "methods_agree_on_the_sign": "yes"}, "the gap, in eV": {"r²SCAN+rVV10": -0.34, "LDA": -0.32, "HSE06": -0.36, "dielectric-dependent hybrid": -0.41, "methods_agree_on_the_sign": "yes"}}, "r²SCAN+rVV10_structure": {"cell_A": [[8.341, 0.0, 0.017], [0.0, 8.266, 0.0], [0.017, 0.0, 8.292]], "fractional_positions": {"Sr": "0.9935 0.0000 0.9969; 0.0065 0.5000 0.0031; 0.5087 0.0000 0.0014; 0.4913 0.5000 0.9986", "Ba": "0.9984 0.0000 0.5015; 0.0016 0.5000 0.4985; 0.5023 0.0000 0.4975; 0.4977 0.5000 0.5025", "Zr": "0.2493 0.2495 0.2453; 0.2507 0.2495 0.7547; 0.2493 0.7505 0.2453; 0.2507 0.7505 0.7547; 0.7493 0.2505 0.2453; 0.7507 0.2505 0.7547; 0.7493 0.7495 0.2453; 0.7507 0.7495 0.7547", "O": "0.2477 0.2958 0.0000; 0.9986 0.2772 0.2423; 0.2218 0.0000 0.2086; 0.2514 0.2223 0.5000; 0.0014 0.2228 0.7577; 0.2776 0.0000 0.7923; 0.2477 0.7042 0.0000; 0.9986 0.7228 0.2423; 0.2731 0.5000 0.2776; 0.2514 0.7777 0.5000; 0.0014 0.7772 0.7577; 0.2281 0.5000 0.7218; 0.7523 0.2042 0.0000; 0.4986 0.2231 0.2384; 0.7719 0.0000 0.2782; 0.7486 0.2777 0.5000; 0.5014 0.2769 0.7616; 0.7269 0.0000 0.7224; 0.7523 0.7958 0.0000; 0.4986 0.7769 0.2384; 0.7224 0.5000 0.2077; 0.7486 0.7223 0.5000; 0.5014 0.7231 0.7616; 0.7782 0.5000 0.7914"}}, "notes_on_the_results": {"doubts": ["In r²SCAN+rVV10 a vibration is so flat that the space group, and the directions of any tilts or polarisation, aren't settled."]}, "run_times": ["a search with the learned potential PET-MAD, 3 runs (20 to 40 atoms): 70 to 195 s each on 16 vCPUs (AMD EPYC, Intel Xeon).", "PBEsol relaxation in VASP, 5 runs (40 atoms): 447 to 641 s each on 32 vCPUs (AMD EPYC, Intel Xeon).", "PBEsol forces on displaced atoms in VASP, 8 runs (40 atoms): 1,045 to 2,189 s each on 32 vCPUs (AMD EPYC, Intel Xeon).", "r²SCAN+rVV10 relaxation in VASP, 4 runs (40 atoms): 1,503 to 4,702 s each on 32 vCPUs (AMD EPYC, Intel Xeon).", "PBEsol permittivity and Born charges by perturbation theory in VASP, 2 runs (40 atoms): 1,565 to 2,317 s each on 32 vCPUs (AMD EPYC, Intel Xeon).", "r²SCAN+rVV10 forces on displaced atoms in VASP, 5 runs (40 atoms): 923 to 1,943 s each on 32 vCPUs (AMD EPYC, Intel Xeon).", "r²SCAN+rVV10 relaxation under constant forces in VASP (40 atoms): 2,027 s on 32 vCPUs (Intel Xeon).", "r²SCAN+rVV10 levels on a fine mesh in VASP (40 atoms): 1,099 s on 32 vCPUs (AMD EPYC).", "PBEsol relaxation under constant forces in VASP (40 atoms): 407 s on 32 vCPUs (AMD EPYC).", "PBEsol levels on a fine mesh in VASP, 2 runs (40 atoms): 516 to 637 s each on 32 vCPUs (Intel Xeon).", "LDA relaxation in VASP (40 atoms): 506 s on 32 vCPUs (AMD EPYC).", "LDA forces on displaced atoms in VASP, 2 runs (40 atoms): 391 to 1,397 s each on 32 vCPUs (AMD EPYC).", "LDA permittivity and Born charges by perturbation theory in VASP (40 atoms): 2,722 s on 32 vCPUs (Intel Xeon).", "LDA relaxation under constant forces in VASP (40 atoms): 384 s on 32 vCPUs (AMD EPYC).", "LDA levels on a fine mesh in VASP (40 atoms): 900 s on 32 vCPUs (AMD EPYC).", "HSE06 single point in VASP, 3 runs (20 to 40 atoms): 317 to 839 s each on 32 vCPUs (AMD EPYC).", "dielectric-dependent hybrid single point in VASP (40 atoms): 730 s on 32 vCPUs (AMD EPYC).", "PBEsol relaxation in VASP, 6 runs (20 atoms): 110 to 1,376 s each on 16 vCPUs (AMD EPYC, Intel Xeon).", "PBEsol forces on displaced atoms in VASP, 3 runs (20 atoms): 511 to 1,087 s each on 16 vCPUs (AMD EPYC, Intel Xeon).", "r²SCAN+rVV10 relaxation in VASP, 3 runs (20 atoms): 866 to 1,271 s each on 16 vCPUs (AMD EPYC, Intel Xeon).", "PBEsol permittivity and Born charges by perturbation theory in VASP, 2 runs (20 atoms): 721 to 784 s each on 16 vCPUs (AMD EPYC).", "r²SCAN+rVV10 forces on displaced atoms in VASP, 4 runs (20 atoms): 717 to 1,099 s each on 16 vCPUs (AMD EPYC, Intel Xeon).", "LDA relaxation in VASP, 2 runs (20 atoms): 265 to 296 s each on 16 vCPUs (AMD EPYC).", "LDA forces on displaced atoms in VASP, 3 runs (20 atoms): 176 to 689 s each on 16 vCPUs (AMD EPYC).", "PBEsol levels on a fine mesh in VASP, 2 runs (20 atoms): 147 to 223 s each on 16 vCPUs (AMD EPYC, Intel Xeon)."]}